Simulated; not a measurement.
{"formula": "Fr2NiCl4", "space_group": "I4/mmm", "property": "effective masses", "method": {"name": "r²SCAN+U+rVV10 without spin–orbit coupling or phonons, as the bare bands' conductivity masses, averaged over each edge's carriers at 300 K", "program": "The DFT code and BoltzTraP2 26.3.1"}, "notes": ["A carrier's mass is the harmonic mean over directions.", "The distance to the next band is the least at one k-point, among the states within 0.1 eV of the edge.", "Spin–orbit coupling on its heavy atoms can change the masses markedly.", "The moments are held in their order, which a real crystal may have lost at 300 K. Another order, even of nearly the same energy, can halve or double a heavy mass.", "Values are capped at 50 mₑ. A heavier mass is only rough, and the interpolation's noise can make it far too light.", "These masses can depend strongly on the U, and with the same U two codes differed by a quarter in one of our tests. Real carriers in such a crystal may hop as small polarons, which are left out.", "The remaining notes are on the crystal's structure and ground state.", "Nearly all the compounds of Fr from which the hull is built are copies of like elements' compounds, so a missing competing phase is likelier than usual.", "In our tests on five chlorides and bromides, the gap in r²SCAN with a U was up to 1.5 eV too narrow.", "r²SCAN+U+rVV10 can choose the wrong magnetic order, or give one to a crystal that really has none."], "caution": "Some of these results are doubtful; see the notes after them.", "values": {"electron_mass_mₑ": 3.5, "electron_masses_by_direction_mₑ": {"in the ab plane": 2.3, "along c": "over 50"}, "electron_density_of_states_mass_mₑ": 5.1, "effective_density_of_conduction_states_at_300_K_per_cm3": 2.9e+20, "distance_to_the_next_conduction_band_of_its_spin_eV": 0.28, "hole_mass_mₑ": 3.8, "hole_masses_by_direction_mₑ": {"in the ab plane": 2.8, "along c": 14}, "hole_density_of_states_mass_mₑ": 10, "effective_density_of_valence_states_at_300_K_per_cm3": 8.1e+20, "distance_to_the_next_valence_band_of_its_spin_eV": 0.0}, "structure": {"cell": {"a": 5.025, "c": 16.814}, "sites": [["Fr", "4e", 0, 0, 0.3533], ["Ni", "2a", 0, 0, 0], ["Cl", "4c", 0, 0.5, 0], ["Cl", "4e", 0, 0, 0.1409]], "relaxed_in": "r²SCAN+U+rVV10 (U = 2.4 eV on Ni)", "starting_structure": "a guess, made by putting other elements into another crystal's structure, with its cell estimated from like compounds, by learned potentials and a fit to DFT's volumes"}, "ground_state": {"method": "r²SCAN+U+rVV10", "program": "dft", "energy_above_hull_meV_per_atom": 41, "magnetic_order": "antiferromagnetic"}, "notes_on_the_results": {"notes": ["Electrons: 2.32 mₑ in the ab plane and 830 along c, with a harmonic mean of 3.48. Their density-of-states mass, with all bands and valleys, is 5.07 mₑ. At the edge's own wavevector, the next band of its spin lies 0.49 eV higher. Among the states within 0.1 eV of the edge, that vertical distance falls to about 0.28 eV.", "The magnetic cell is twice as large as the crystal's primitive cell. That folds the bands, so the next band can be the same one, brought from another wavevector.", "A check of the slopes at some points suggests that the interpolation makes the holes about 8% too heavy."], "on_the_method": {"known_error": "We have no test on magnets or on bands as narrow as its electrons' and holes', whose masses depend strongly on the functional and the U, and whose real carriers often hop as small polarons."}}, "run_times": {"this_property": ["r²SCAN+U+rVV10 single point with band energies, 7 runs (14 atoms, 120 k-points, spin-polarised): from 27 s (bands at 1 k-point) to 4.4 min (bands at 320 k-points) on 16 vCPUs (Intel Xeon), summing to 12 min.", "BoltzTraP2, band interpolation and Boltzmann transport (14 atoms, 22 bands, 559 irreducible k-points): 12 s on 4 vCPUs (AMD EPYC).", "Together these used 3.1 vCPU-hours."]}}